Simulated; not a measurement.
{"formula": "NiFe(BO3)2", "space_group": "R-3", "property": "magnetocrystalline anisotropy and orbital moments", "method": {"name": "r²SCAN with spin–orbit coupling, by second variation with a local stand-in for r²SCAN's exchange–correlation kernel in the spins' response", "program": "dft", "known_error": "On 20 ferromagnetic metals in our tests, given their measured structures and orders, it had the measured easy direction for 15 and the anisotropy constant within a factor of two for 10, but another order can reverse its sign."}, "notes": ["The finest k-mesh has 3,584 points, with 60 empty bands and a smearing of 0.1 eV.", "The remaining notes are on the crystal's structure and ground state.", "r²SCAN+U can choose the wrong magnetic order, or give one to a crystal that really has none."], "caution": "The crystal's structure or ground state is in some doubt; see the notes after the results.", "values": {"anisotropy_constant_MJ_per_m3": null}, "structure": {"cell": {"a": 4.598, "c": 14.407}, "sites": [["Ni", "3a", 0, 0, 0], ["Fe", "3b", 0, 0, 0.5], ["B", "6c", 0, 0, 0.2499], ["O", "18f", 0.0031, 0.3001, 0.2495]], "relaxed_in": "r²SCAN+U (U = 2.4 eV on Ni and 2.5 eV on Fe)", "starting_structure": "a calculated one from the Open Quantum Materials Database"}, "ground_state": {"method": "r²SCAN+U", "program": "dft", "energy_above_hull_meV_per_atom": 51, "magnetic_order": "ferromagnetic"}, "notes_on_the_results": {"notes": ["None of the figures below is given as a value, since it is an oxide or a halide that comes out as a metal, which is often false and then spoils the anisotropy.", "Spin–orbit coupling is added to the collinear state by second variation. In r²SCAN the spin moments within atomic spheres are Ni 1.39, Fe 3.76, O 0.06 μB. This calculation leaves out the U, so its moments and gap differ from the ground state's. The net spin moment gives μ₀M = 0.80 T. The magnetic atoms are taken to be those of Ni and Fe.", "The spins come out lying in the plane at right angles to c. Along c they cost 0.079 meV per magnetic atom more, so K = −0.287 MJ/m³, to within about 0.001 from the k-points and their smearing.", "Orbital moments within atomic spheres, in second variation, with the spins along c and then along a, and positive where parallel to the atom's spin: Ni 0.057 and 0.061; Fe 0.011 and 0.011 μB.", "The remaining notes are on the crystal's structure and ground state.", "The Fe ions lie on a symmetry axis and, by a rough count from the net moment, may have their d level partly filled, and no run started from a Jahn–Teller distortion that alternates from ion to ion. So r²SCAN+U could have missed a gap that needs such a distortion, or an order of the orbitals or charges.", "The crystal comes out as a metal with its U, which suits insulators: a U favours moments, and an order of charges or orbitals that would open a gap can be missed."]}, "run_times": {"this_property": ["r²SCAN single point with force-theorem magnetic anisotropy, 2 runs (10 atoms, 448 k-points, spin-polarised): 61 s (3,584-point k-mesh for the non-self-consistent bands) and 62 s on 16 vCPUs (AMD EPYC).", "pymatgen, Ewald sums of magnetic dipoles: 1 s on 4 vCPUs (Intel Xeon).", "Together these used 33 vCPU-minutes."]}}